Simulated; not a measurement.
{"formula": "TlSH", "space_group": "Cmcm", "property": "effective masses", "method": {"name": "r²SCAN without spin–orbit coupling or phonons, as the bare bands' conductivity masses, averaged over each edge's carriers at 300 K", "program": "The DFT code and BoltzTraP2 26.3.1", "known_error": "Without spin–orbit coupling, masses in compounds of Tl, Pb, Bi, Po or At can be far off, and in our tests on two lead chalcogenides were about four times the measured ones or more."}, "notes": ["A carrier's mass is the harmonic mean over directions.", "The distance to the next band is the least at one k-point, among the states within 0.1 eV of the edge.", "Spin–orbit coupling on its heavy atoms can change the masses markedly.", "Coordinates of k are in the reciprocal axes of the conventional cell.", "The remaining notes are on the crystal's structure and ground state.", "The crystal's relaxation began in space group Ama2 with 6 atoms in the primitive cell, and ended within 0.03 Å of the higher symmetry of space group Cmcm.", "With spin–orbit coupling a gap in r²SCAN is usually too narrow, so it needn't be nearer the real one than the gap without."], "caution": "The crystal's structure or ground state is in some doubt; see the notes after the results.", "values": {"electron_mass_mₑ": 0.32, "electron_masses_by_direction_mₑ": {"along a": 0.24, "along c": 0.27, "along b": 0.72}, "electron_density_of_states_mass_mₑ": 0.37, "effective_density_of_conduction_states_at_300_K_per_cm3": 5.5e+18, "conduction_bottom_at": "zone-boundary point k = (0, 1, 0)", "distance_to_the_next_conduction_band_eV": 0.61, "hole_mass_mₑ": 0.35, "hole_masses_by_direction_mₑ": {"along c": 0.21, "along a": 0.36, "along b": 0.89}, "hole_density_of_states_mass_mₑ": 0.39, "effective_density_of_valence_states_at_300_K_per_cm3": 6.2e+18, "valence_top_at": "Γ", "distance_to_the_next_valence_band_eV": 1.31}, "structure": {"cell": {"a": 4.745, "b": 6.572, "c": 8.579}, "sites": [["Tl", "4a", 0, 0, 0], ["H", "4c", 0, 0.4145, 0.25], ["S", "4c", 0, 0.6197, 0.25]], "relaxed_in": "r²SCAN", "starting_structure": "a calculated one from the Open Quantum Materials Database"}, "ground_state": {"method": "r²SCAN", "program": "dft", "energy_above_hull_meV_per_atom": 16, "magnetic_order": "none"}, "notes_on_the_results": {"notes": ["The remaining notes are on the crystal's structure and ground state.", "The crystal lies 16 meV per atom above another structure of this formula, one from OQMD in space group Pbcm.", "Without spin–orbit coupling, a narrow gap in r²SCAN of a compound of Sb, Te, Hg or Tl can be too wide as well as too narrow."]}, "run_times": {"this_property": ["r²SCAN single point with band energies, 4 runs (6 atoms, 72 k-points): from 9 s (bands at 80 k-points) to 20 s (bands at 245 k-points) on 4 vCPUs (Intel Xeon), summing to 60 s.", "r²SCAN single point with band energies, 2 runs (6 atoms, 72 k-points, bands at 320 k-points): 5 to 10 s each on 16 vCPUs.", "BoltzTraP2, band interpolation and Boltzmann transport (6 atoms, 2 bands, 737 irreducible k-points): 26 s on 4 vCPUs (Intel Xeon).", "Together these used 9.7 vCPU-minutes."]}}